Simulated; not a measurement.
{"formula": "ZrCo2", "space_group": "Fd-3m", "property": "Bader charges", "method": {"name": "r²SCAN, with Bader's analysis of the density", "program": "our DFT code", "known_error": "In our tests on over 100 crystals, our DFT code's and VASP's mean charges of an element differed by 0.01 e in the median, and by about 0.3 e at most, in perchlorates, where our DFT code's match a calculation with all the electrons."}, "notes": ["A Bader charge is not an oxidation state: in a salt it's usually smaller, and in an alloy it also counts how the atoms share the space.", "Our own script averages the atoms' charges, and gives any maximum of the density on a bond between two like atoms of a non-metal or metalloid to those atoms.", "Electrons between the atoms, as in an electride, count as an atom's unless the density has a maximum there.", "The remaining notes are on the crystal's structure and ground state.", "r²SCAN puts the magnetic metals Cr, Fe and Co too low in energy beside many of their compounds, so one that has been made can seem unstable, most of all where that element is among its competing phases.", "r²SCAN can give a metal moments that are too large, or that the real one lacks, and can choose the wrong order."], "structure": {"origin_choice": 2, "cell": {"a": 6.946}, "sites": [["Zr", "8a", 0.125, 0.125, 0.125], ["Co", "16d", 0.5, 0.5, 0.5]], "relaxed_in": "r²SCAN", "starting_structure": "a measured one from the Crystallography Open Database"}, "values": {"mean_charges_e": {"Zr": 1.41, "Co": -0.7}, "mean_basin_volumes_Å3": {"Zr": 13.7, "Co": 14.1}}, "ground_state": {"method": "r²SCAN", "program": "our DFT code", "energy_above_hull_meV_per_atom": 34, "magnetic_order": "ferromagnetic"}, "run_times": {"this_property": ["Our DFT code, r²SCAN single point with Bader charges (6 atoms, 1,024 k-points, spin-polarised): 25 s on 4 vCPUs (AMD EPYC)."]}}